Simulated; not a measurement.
{"formula": "PdAgAl2", "space_group": "P4/mmm", "property": "orbital make-up of the electronic states", "method": {"name": "r²SCAN, with Löwdin's projections of the states", "program": "our DFT code", "known_error": "In our tests on 61 crystals, our DFT code and VASP agreed within 0.05 eV on a centre and 1 point on a share nine times in ten, but another choice of orbitals often changes a share by 10 to 60% of itself, and typically moves a centre by 0.1 eV, or by 0.3 for an early metal's d and 0.7 for a metal's p."}, "notes": ["Our DFT code projects the states on free atoms' orbitals, made orthogonal by Löwdin's method, and our own script averages over energy, so counts and shares are approximate.", "A shell's centre is the mean energy of the middle 80% of its filled states, over all its element's atoms, and its marks are the means around their 10% and 90% points. Its count includes its share of the bonds, so a formally empty shell has one too.", "Energies are from the Fermi level, and states are counted down to −12 eV, or −17 for Al 3p. A shell may have gaps between its marks, so its centre is a mean and needn't be a level. Weight in a distant band can pull a mark far out, and the centre too.", "Densities of states are of both spins, and are converged to about 5%, except beside narrow peaks and in dips. Those at the Fermi level are averaged over about 0.1 eV, so beside a steep edge they take in its tail.", "The rest of the states lies in shells that aren't named, such as most elements' outer s, or in no orbital, as between the atoms. Most metals' empty p shells aren't projected on, so their neighbours' counts and shares take in part of that weight."], "structure": {"cell": {"a": 4.374, "c": 3.138}, "sites": [["Pd", "1a", 0, 0, 0], ["Ag", "1c", 0.5, 0.5, 0], ["Al", "2e", 0, 0.5, 0.5]], "relaxed_in": "r²SCAN", "starting_structure": "a calculated one from the Alexandria database"}, "values": {"filled_shells": {"Pd 4d": {"electrons_per_atom": 9.4, "centre_eV": -4.12, "lower_mark_eV": -5.9, "upper_mark_eV": -2.3}, "Ag 4d": {"electrons_per_atom": 9.7, "centre_eV": -6.52, "lower_mark_eV": -7.7, "upper_mark_eV": -4.7}, "Al 3p": {"electrons_per_atom": 2.4, "centre_eV": -4.4, "lower_mark_eV": -8.4, "upper_mark_eV": -0.9}}, "states_at_the_fermi_level_per_eV_per_atom": 0.2, "mean_states_per_eV_per_atom_in_ranges_from_the_fermi_level": {"−1.5 to 0 eV": 0.28, "−0.3 to 0 eV": 0.22, "0 to 0.3 eV": 0.19, "0 to 1.5 eV": 0.2}, "shares_at_the_fermi_level_percent": {"Al 3p": 57, "Pd 4d": 15, "Ag 4d": 5, "the rest": 23}, "states_at_the_fermi_level_per_eV_per_atom_of_its_element": {"Pd 4d": 0.12, "Ag 4d": 0.04, "Al 3p": 0.22}}, "ground_state": {"method": "r²SCAN", "program": "our DFT code", "energy_above_hull_meV_per_atom": 84, "magnetic_order": "none"}, "notes_on_the_results": {"notes": ["Within 1.5 eV of the Fermi level the density of states, per eV and atom and averaged over about 0.1 eV, is highest (0.47) at the upper end of that range. Within 1.5 eV of the Fermi level it is lowest (0.14) at +0.85 eV."]}, "run_times": {"this_property": ["Our DFT code, r²SCAN single point with density of states (4 atoms, 704 k-points, 4,725-point k-mesh for the density of states): 15 s on 4 vCPUs (Intel Xeon)."]}}